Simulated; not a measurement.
{"material": "amorphous Hf₄₇La₂₉Ta₁₅Si₉ oxide", "family": "amorphous high-κ oxides", "design": {"base": "Hf", "second": "Si", "second_percent": 9, "third": "Ta", "third_percent": 15, "fourth": "La", "fourth_percent": 29, "nitrogen": 0}, "nominal_atomic_percent": {"Hf": 16.04, "La": 9.9, "O": 65.87, "Si": 3.07, "Ta": 5.12}, "method": "One cell of this glass, which learned potentials quenched from the melt and DFT then relaxed. One cell's values scatter about the glass's. Springs kept the hot anions from pairing. So fast a quench leaves more disorder than a real glass has, and the composition may really crystallise or unmix. VASP then calculated the cells in r²SCAN+rVV10 at one k-point, without spin. A cell counts as relaxed if no force is over 0.15 eV/Å. A learned potential proposes how the ions follow a strain or a field, and directions in which it slides are pinned. That can leave one cell's modulus a fifth too high. The moduli are Voigt's averages, an upper bound. Neighbours are counted within 1.32 times the cation's usual distance to its three nearest anions, and their means are over the cations. The mean bond length averages each kind of bond's median. The formation energy is from the elements' crystals and molecules, whose runs had their own cutoff and k-meshes, with no correction. The electrons' responses are plain r²SCAN's. The spectrum is of independent electrons on a finer mesh, with the empty bands raised by HSE06's shift. Tauc's line is fitted where α is 30,000 to 200,000 per cm, and no gap is given where it ends well below the cells' lowest transitions. The index is at 633 nm, from ε∞ in a finite field, with that spectrum's dispersion.", "check_against_measurements": {"summary": "Against measurements on dense films and bulk glasses of oxides and oxynitrides, this method's mean error, and its root-mean-square error in a change, were: density 1% low and 5% (45 cases); Young's modulus 18% low and 21% (29 cases); index 1% high and 3% (34 cases); dielectric constant κ 3% low and 37% (76 cases); Tauc gap 13% low and 23% (31 cases, and 1 with no value). Over amorphous materials of all sorts, they were 1% high and 2% for 50 bond lengths, and 1% high and 13% for 53 coordination numbers. No formation energy or thermal conductivity was compared.", "properties": {"density": {"bar": "met", "least_change_taken_as_resolved": "12%"}, "Young's modulus": {"bar": "missed, with an error in a change of 21% (23% among films), against a bar of 11% and 64% for predicting no change", "least_change_taken_as_resolved": "26%"}, "refractive index": {"bar": "missed, with an error in a change of 4.1% among films, against a bar of 3.5% and 19% for predicting no change", "least_change_taken_as_resolved": "7%"}, "dielectric constant κ": {"bar": "missed, with an error in a change of 37% (45% among films), against a bar of 15% and 90% for predicting no change", "least_change_taken_as_resolved": "57%"}, "Tauc gap": {"bar": "missed, with an error in a change of 23%, against a bar of 9% and 39% for predicting no change", "least_change_taken_as_resolved": "26%"}, "mean bond length": {"bar": "missed, with an error in a change of 2.7% among films, against a bar of 2% and 22% for predicting no change", "least_change_taken_as_resolved": "4%"}, "mean coordination number": {"bar": "missed, with an error in a change of 13% (15% among films), against a bar of 10% and 69% for predicting no change", "least_change_taken_as_resolved": "17%"}}}, "atoms_in_the_cell": {"Hf": 16, "La": 9, "O": 64, "Si": 3, "Ta": 5}, "density_g_per_cm3": 7.453, "youngs_modulus_gpa": 105.373, "mean_coordination": 6.091, "mean_bond_length_angstrom": 2.156, "formation_energy_ev_per_atom": -3.595, "static_dielectric_constant": 16.964, "refractive_index": 2.0, "tauc_gap_ev": 5.305, "bulk_modulus_gpa": 108.686, "shear_modulus_gpa": 39.365, "electronic_dielectric_constant": 3.885, "hse06_gap_between_levels_at_gamma_ev": 5.294, "failures": [], "structure_from_the_learned_potential": {"cubic_cell_side_angstrom": 11.099, "positions_angstrom": {"Hf": [[1.269, 4.697, 7.619], [0.367, 10.436, 7.12], [7.745, 8.71, 3.719], [5.311, 4.073, 0.342], [3.914, 6.71, 9.697], [7.468, 1.636, 8.303], [6.442, 7.848, 1.181], [2.514, 7.532, 6.678], [6.39, 0.549, 5.455], [10.744, 4.194, 3.112], [6.117, 9.491, 9.037], [10.321, 7.205, 2.234], [9.288, 4.407, 8.587], [0.247, 5.908, 10.466], [0.191, 1.671, 9.338], [4.746, 6.105, 4.036]], "La": [[6.206, 5.559, 7.376], [2.788, 1.519, 0.565], [6.565, 0.449, 1.038], [9.983, 6.567, 5.956], [3.45, 1.492, 7.606], [7.226, 3.664, 3.671], [9.401, 9.492, 10.478], [2.845, 8.871, 1.495], [9.902, 2.132, 5.758]], "O": [[6.937, 9.253, 10.926], [0.53, 1.364, 7.334], [5.78, 1.566, 7.156], [3.227, 1.365, 5.261], [7.821, 7.931, 5.667], [8.57, 0.345, 7.113], [2.207, 1.82, 9.48], [9.008, 0.26, 0.928], [10.478, 4.196, 6.943], [2.34, 10.23, 3.536], [7.029, 6.049, 0.414], [4.736, 4.964, 2.087], [5.709, 1.329, 3.571], [1.836, 4.199, 2.954], [9.32, 4.972, 10.591], [10.509, 7.537, 0.124], [6.969, 0.384, 9.686], [0.429, 3.928, 9.428], [10.784, 10.753, 9.085], [9.898, 8.624, 3.935], [6.552, 9.646, 2.403], [9.906, 2.442, 2.311], [0.765, 8.486, 2.397], [6.222, 7.273, 3.188], [7.327, 3.672, 8.47], [4.093, 7.146, 5.632], [2.126, 10.05, 10.668], [5.014, 5.042, 9.725], [11.024, 0.006, 2.585], [2.366, 3.384, 6.595], [2.233, 6.437, 11.019], [1.241, 6.146, 6.165], [8.494, 8.017, 1.886], [3.12, 6.777, 2.745], [0.489, 5.404, 1.404], [5.413, 7.616, 8.659], [8.378, 5.877, 7.572], [6.283, 5.234, 5.058], [4.817, 10.43, 4.92], [4.16, 10.918, 1.748], [0.235, 1.409, 0.329], [3.149, 3.949, 0.432], [7.306, 3.616, 0.927], [2.974, 1.967, 2.946], [9.04, 5.28, 2.063], [4.324, 10.43, 9.338], [2.743, 8.261, 8.741], [6.347, 10.054, 7.094], [8.067, 8.91, 8.597], [11.003, 6.244, 8.552], [2.258, 10.485, 7.856], [9.408, 2.318, 8.794], [4.613, 7.722, 0.304], [9.277, 4.11, 4.489], [0.596, 2.959, 4.528], [7.865, 10.384, 4.861], [10.059, 8.958, 6.959], [10.913, 11.026, 5.229], [10.838, 6.108, 3.812], [1.315, 8.944, 5.728], [2.91, 5.873, 8.104], [3.847, 4.344, 4.596], [7.598, 2.168, 5.286], [5.083, 2.134, 0.206]], "Si": [[2.818, 9.823, 9.24], [10.287, 1.061, 1.551], [8.215, 4.973, 0.709]], "Ta": [[8.226, 9.489, 6.766], [3.949, 0.353, 3.619], [2.591, 5.297, 1.641], [2.515, 3.06, 4.576], [0.468, 9.804, 3.909]]}}, "structure_relaxed_by_dft": {"cubic_cell_side_angstrom": 11.088, "positions_angstrom": {"Hf": [[1.282, 4.695, 7.614], [0.324, 10.429, 7.123], [7.736, 8.691, 3.71], [5.312, 4.081, 0.338], [3.91, 6.716, 9.697], [7.463, 1.638, 8.264], [6.439, 7.84, 1.183], [2.507, 7.523, 6.684], [6.377, 0.528, 5.447], [10.739, 4.191, 3.108], [6.108, 9.5, 9.03], [10.313, 7.203, 2.227], [9.269, 4.404, 8.583], [0.251, 5.887, 10.461], [0.185, 1.681, 9.338], [4.741, 6.12, 4.042]], "La": [[6.205, 5.606, 7.379], [2.808, 1.525, 0.549], [6.566, 0.454, 1.018], [9.982, 6.539, 5.944], [3.422, 1.449, 7.572], [7.217, 3.65, 3.699], [9.383, 9.462, 10.475], [2.842, 8.873, 1.492], [9.908, 2.133, 5.761]], "O": [[6.919, 9.256, 10.916], [0.541, 1.363, 7.336], [5.754, 1.543, 7.15], [3.226, 1.363, 5.237], [7.802, 7.909, 5.652], [8.589, 0.318, 7.109], [2.2, 1.819, 9.458], [9.003, 0.27, 0.918], [10.473, 4.213, 6.945], [2.35, 10.228, 3.533], [7.016, 6.029, 0.402], [4.733, 4.985, 2.078], [5.733, 1.317, 3.554], [1.825, 4.201, 2.955], [9.312, 4.956, 10.586], [10.5, 7.521, 0.125], [6.96, 0.393, 9.656], [0.424, 3.921, 9.42], [10.754, 10.753, 9.087], [9.884, 8.61, 3.92], [6.534, 9.623, 2.398], [9.883, 2.438, 2.336], [0.774, 8.477, 2.399], [6.228, 7.253, 3.18], [7.312, 3.676, 8.456], [4.094, 7.146, 5.644], [2.116, 10.046, 10.664], [5.004, 5.046, 9.714], [11.013, 0.0, 2.586], [2.383, 3.383, 6.583], [2.236, 6.434, 11.029], [1.257, 6.129, 6.153], [8.483, 8.015, 1.858], [3.125, 6.787, 2.753], [0.492, 5.389, 1.405], [5.396, 7.626, 8.651], [8.386, 5.895, 7.591], [6.263, 5.235, 5.064], [4.801, 10.416, 4.929], [4.165, 10.905, 1.727], [0.234, 1.435, 0.339], [3.163, 3.946, 0.438], [7.303, 3.601, 0.956], [2.984, 1.969, 2.932], [9.04, 5.287, 2.062], [4.302, 10.425, 9.301], [2.722, 8.239, 8.749], [6.341, 10.042, 7.084], [8.044, 8.889, 8.592], [11.044, 6.254, 8.547], [2.221, 10.446, 7.839], [9.405, 2.319, 8.728], [4.605, 7.719, 0.308], [9.262, 4.128, 4.493], [0.597, 2.969, 4.533], [7.855, 10.36, 4.858], [10.043, 8.913, 6.967], [10.887, 11.013, 5.228], [10.833, 6.102, 3.804], [1.292, 8.927, 5.702], [2.924, 5.867, 8.086], [3.846, 4.358, 4.567], [7.592, 2.162, 5.342], [5.091, 2.137, 0.19]], "Si": [[2.795, 9.808, 9.23], [10.28, 1.062, 1.565], [8.207, 4.959, 0.716]], "Ta": [[8.219, 9.466, 6.753], [3.954, 0.355, 3.601], [2.599, 5.304, 1.646], [2.515, 3.066, 4.564], [0.479, 9.776, 3.921]]}}, "run_times": ["melt and quench on the learned potential PET-MAD-S 1.6 (with VASP's single points, to correct its pressure), 6 runs (97 to 103 atoms): 11,035 to 12,779 s each on 4 vCPUs (AMD EPYC).", "r²SCAN+rVV10 relaxation in VASP, 6 runs (97 to 103 atoms): 516 to 8,503 s each on 16 vCPUs (AMD EPYC).", "r²SCAN response to a field in VASP, 4 runs (97 to 102 atoms): 1,934 to 3,884 s each on 16 vCPUs (AMD EPYC).", "r²SCAN+rVV10 force constants in VASP, 4 runs (97 to 102 atoms): 859 to 2,258 s each on 16 vCPUs (AMD EPYC).", "r²SCAN+rVV10 elastic constants in VASP, 6 runs (97 to 103 atoms): 1,133 to 2,687 s each on 16 vCPUs (AMD EPYC, Intel Xeon).", "HSE06 levels in VASP, 4 runs (97 to 102 atoms): 313 to 441 s each on 16 vCPUs (AMD EPYC, Intel Xeon).", "r²SCAN optical spectrum in VASP, 4 runs (97 to 102 atoms): 822 to 1,637 s each on 16 vCPUs (AMD EPYC)."]}